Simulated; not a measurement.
{"formula": "Sc3VPt12", "space_group": "P4/mmm", "property": "Bader charges", "method": {"name": "r²SCAN, with Bader's analysis of the density", "program": "our DFT code", "known_error": "In our tests on over 100 crystals, our DFT code's and VASP's mean charges of an element differed by 0.01 e in the median, and by about 0.3 e at most, in perchlorates, where our DFT code's match a calculation with all the electrons."}, "notes": ["Sites are numbered by element in the order of the structure's list, and are given only where an element's atoms differ by 0.05 e or more.", "A Bader charge is not an oxidation state: in a salt it's usually smaller, and in an alloy it also counts how the atoms share the space.", "Our own script averages the atoms' charges, and gives any maximum of the density on a bond between two like atoms of a non-metal or metalloid to those atoms.", "Electrons between the atoms, as in an electride, count as an atom's unless the density has a maximum there.", "The values leave out spin–orbit coupling.", "The remaining notes are on the crystal's structure and ground state.", "r²SCAN can give a metal moments that are too large, or that the real one lacks, and can choose the wrong order."], "caution": "The crystal's structure or ground state is in some doubt; see the notes after the results.", "structure": {"cell": {"a": 3.952, "c": 15.874}, "sites": [["Sc", "1a", 0, 0, 0], ["Sc", "2g", 0, 0, 0.2507], ["V", "1b", 0, 0, 0.5], ["Pt", "1c", 0.5, 0.5, 0], ["Pt", "1d", 0.5, 0.5, 0.5], ["Pt", "2h", 0.5, 0.5, 0.2535], ["Pt", "4i", 0, 0.5, 0.1265], ["Pt", "4i", 0, 0.5, 0.3805]], "relaxed_in": "r²SCAN", "starting_structure": "a calculated one from the Alexandria database"}, "values": {"mean_charges_e": {"Sc": 1.72, "V": 1.43, "Pt": -0.55}, "charges_of_unlike_sites_e": {"Pt1": -0.59, "Pt2": -0.43, "Pt3": -0.59, "Pt4": -0.57, "Pt5": -0.52}, "mean_basin_volumes_Å3": {"Sc": 9.1, "V": 9.2, "Pt": 17.6}}, "ground_state": {"method": "r²SCAN", "program": "our DFT code", "energy_above_hull_meV_per_atom": 0, "magnetic_order": "antiferromagnetic", "kind_of_order_is_decided_in_this_method": false}, "notes_on_the_results": {"notes": ["The remaining notes are on the crystal's structure and ground state.", "The magnetic order is undecided, since the lowest states are too close to rank with confidence."]}, "run_times": {"this_property": ["Our DFT code, r²SCAN single point with Bader charges (32 atoms, 576 k-points, spin-polarised): 3.0 min on 16 vCPUs (AMD EPYC)."]}}